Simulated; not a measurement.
{"formula": "TlUO3Cl", "space_group": "P2_1/m", "property": "relaxed structure and formation energy", "method": {"name": "r²SCAN+rVV10", "program": "dft", "known_error": "On compounds of Pa to Cm in our tests, with or without rVV10, it missed over 50 measured formation enthalpies by 0.07 to 0.08 eV per atom and 147 volumes by 2.2% on average. Its competing phases and elements may have used any of our builds. Put on one zero, their energies agreed within 0.13 meV per atom in nine of ten, but about one magnetic run in fifty ended in another state."}, "notes": ["A learned potential took the relaxation's first steps, and DFT finished it. No distortion of lower symmetry was looked for, except any that an order of spins or orbitals brings, so the crystal may be unstable against one.", "The values with spin–orbit coupling rest on a further run, with no atom moved. All the others leave it out. With Pa to Cm we haven't tested the coupling's effect on the formation energy against measurement, and it can differ much between functionals and between programs.", "The hull is built from a list of measured and predicted phases of these elements, in the same method. Most of those were relaxed by a learned potential and then loosely by DFT, which in a few left the potential's cell as it was.", "In our tests the cohesive energies of Th to Cm missed by up to 1 eV per atom.", "Without spin–orbit coupling, which lowers free atoms of Tl, Pb, Bi and Po, the cohesive energy is too high.", "A label such as O1 counts that element's sites, in the structure's order.", "The formation energy is relative to hcp Tl, α-U, O₂ molecules and Cl₂ molecules.", "Our list of phases has no other structure of this formula, so none was compared.", "Uranium has no stable isotope, so this crystal is radioactive.", "Where empty 5f levels set the gap, that in r²SCAN+rVV10 can be far narrower than a hybrid functional's, and we haven't tested it against measurement.", "With spin–orbit coupling a gap in r²SCAN+rVV10 is usually too narrow, so it needn't be nearer the real one than the gap without."], "structure": {"cell": {"a": 7.295, "b": 4.083, "c": 8.34, "beta": 104.4}, "sites": [["Tl", "2e", 0.1439, 0.25, 0.2434], ["U", "2e", 0.3765, 0.25, 0.8196], ["O", "2e", 0.1547, 0.25, 0.8859], ["O", "2e", 0.5531, 0.25, 0.0867], ["O", "2e", 0.588, 0.25, 0.7411], ["Cl", "2e", 0.7911, 0.25, 0.4274]], "relaxed_in": "r²SCAN+rVV10", "before_relaxation": {"source": "a calculated one, made by putting other elements into a structure from the Materials Project or the Crystallography Open Database and relaxing it with the learned potential PET-OMat", "space_group": "P2_1/m", "cell": {"a": 7.426, "b": 4.12, "c": 8.988, "beta": 105.17}, "sites": [["Tl", "2e", 0.1348, 0.25, 0.2658], ["U", "2e", 0.3909, 0.25, 0.8276], ["O", "2e", 0.159, 0.25, 0.8686], ["O", "2e", 0.5487, 0.25, 0.0821], ["O", "2e", 0.6088, 0.25, 0.764], ["Cl", "2e", 0.7656, 0.25, 0.4109]]}}, "values": {"formation_energy_eV_per_atom": -2.551, "energy_above_hull_meV_per_atom": 14, "cohesive_energy_eV_per_atom": 5.59, "band_gap_eV": 1.92, "gap_is_direct": true, "least_direct_gap_eV": 1.92, "density_g_per_cm3": 7.26, "volume_Å3_per_atom": 20.05, "magnetic_order": "none", "formation_energy_with_spin_orbit_eV_per_atom": -2.541, "band_gap_with_spin_orbit_eV": 1.55, "least_direct_gap_with_spin_orbit_eV": 1.55, "dimensions_of_bonding": 3, "is_polar": false, "nearest_neighbours_Å": {"U–O": 1.82, "Tl–O": 2.81, "O–Cl": 2.94}, "neighbours": {"Tl": "5 O (2 at 2.81, 2 at 2.98 and 1 at 3.00 Å) and 3 Cl (1 at 3.31 and 2 at 3.36 Å) [1 more O at 3.54 Å]", "U": "5 O (2 at 1.82 to 1.84 and 3 at 2.20 to 2.28 Å, the nearest two 177° apart) and 2 Cl at 2.94 Å [distorted UO₅Cl₂ pentagonal bipyramid]", "O1": "1 U at 1.84 Å and 3 Tl (2 at 2.98 and 1 at 3.00 Å)", "O2": "3 U (2 at 2.20 and 1 at 2.28 Å)", "O3": "1 U at 1.82 Å and 2 Tl at 2.81 Å", "Cl": "1 O at 2.94 Å, 2 U at 2.94 Å and 3 Tl (1 at 3.31 and 2 at 3.36 Å)"}, "shortest_distances_of_other_pairs_Å": {"U–U": 3.71}, "lowest_mixture_of_other_formulas": [{"formula": "UO3", "space_group": "P2_12_12_1", "share_of_atoms": 0.667, "formation_energy_eV_per_atom": -3.24, "structure_is_from": "the Materials Project"}, {"formula": "TlCl", "space_group": "Pm-3m", "share_of_atoms": 0.333, "formation_energy_eV_per_atom": -1.214, "structure_is_from": "the Materials Project"}], "energy_above_that_mixture_meV_per_atom": 14}, "notes_on_the_results": {"notes": ["Through its 5 O and 3 Cl, Tl shares faces with 2 Tl, edges with 4 Tl and 3 U, and corners with 5 U. Through its 5 O and 2 Cl, U shares edges with 3 Tl and 4 U, and corners with 5 Tl.", "No moments survive from a start with parallel spins.", "The band gap is direct, at the zone-boundary point k = (0.5, 0, −0.5). The conduction bands are as low at the zone-boundary point k = (0, 0, 0.5), to within 0.01 eV. Here k is in the reciprocal axes of the conventional cell."]}, "run_times": {"relaxation_and_ground_state": ["The learned potential PET-OMat, first guess at the structure, which DFT may not use (12 atoms): 13 s on 4 vCPUs (AMD EPYC).", "r²SCAN+rVV10 single point, 2 runs (12 atoms): 10 s (30 k-points) and 13 s (36 k-points, spin-polarised) on 4 vCPUs (AMD EPYC).", "r²SCAN+rVV10 relaxation, 2 runs (12 atoms): 34 s (168 k-points, 2 steps) and 1.9 min (36 k-points, 13 steps) on 16 vCPUs (AMD EPYC).", "r²SCAN+rVV10 single point with band energies (12 atoms, 36 k-points, bands at 101 k-points): 11 s on 16 vCPUs (AMD EPYC).", "r²SCAN+rVV10 single point with band energies (12 atoms, 36 k-points, bands at 32 k-points): 15 s on 4 vCPUs (AMD EPYC).", "r²SCAN+rVV10+SOC single point with band energies, 2 runs (12 atoms, 30 k-points): 7 s (with a search for the band edges over many further k-points) and 9 s (bands at 12 k-points) on 16 vCPUs (AMD EPYC).", "Together these used 49 vCPU-minutes."]}}